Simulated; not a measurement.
{"formula": "Tl3Sc2UTe6", "space_group": "C2/m", "property": "relaxed structure and formation energy", "method": {"name": "r²SCAN+rVV10", "program": "dft", "known_error": "On compounds of Pa to Cm in our tests, with or without rVV10, it missed over 50 measured formation enthalpies by 0.07 to 0.08 eV per atom and 147 volumes by 2.2% on average. Its competing phases and elements may have used any of our builds. Put on one zero, their energies agreed within 0.13 meV per atom in nine of ten, but about one magnetic run in fifty ended in another state."}, "notes": ["A learned potential took the relaxation's first steps, and DFT finished it. No distortion of lower symmetry was looked for, except any that an order of spins or orbitals brings, so the crystal may be unstable against one.", "The values with spin–orbit coupling rest on a further run, with no atom moved and the spins started along c. All the others leave it out. With Pa to Cm we haven't tested the coupling's effect on the formation energy against measurement, and it can differ much between functionals and between programs.", "The hull is built from a list of measured and predicted phases of these elements, in the same method. Most of those were relaxed by a learned potential and then loosely by DFT, which in a few left the potential's cell as it was.", "In our tests the cohesive energies of 22 transition metals missed by 0.4 eV per atom on average, and a compound carries its elements' errors in proportion.", "In our tests the cohesive energies of Th to Cm missed by up to 1 eV per atom.", "Without spin–orbit coupling, which lowers free atoms of Tl, Pb, Bi and Po, the cohesive energy is too high.", "A label such as Tl1 counts that element's sites, in the structure's order.", "The formation energy is relative to hcp Tl, hcp Sc (ferromagnetic in r²SCAN+rVV10, unlike the real metal; the moments lower that metal by about 40 meV per Sc atom), α-U and trigonal Te.", "Our list of phases has no other structure of this formula, so none was compared.", "A partly filled 5f shell has several states in r²SCAN, and a calculation can end in one that is up to 0.1 eV per atom above the lowest, with another gap and another ranking of the magnetic orders.", "The moments on uranium are the spins alone, without the orbital moment, which opposes the spin and is usually as large or larger. The real moments on uranium, and their order, may be quite different, or they may vanish.", "Uranium has no stable isotope, so this crystal is radioactive.", "Its gap is called direct or indirect in the zone of the magnetic cell, which is twice as large as the crystal's primitive cell and folds its bands.", "With moments on an open 5f shell, the gap in r²SCAN+rVV10 was typically one to two thirds of HSE06's in our tests, both without spin–orbit coupling, which may narrow them.", "With spin–orbit coupling a gap in r²SCAN+rVV10 is usually too narrow, so it needn't be nearer the real one than the gap without.", "r²SCAN+rVV10 can choose the wrong magnetic order, or give one to a crystal that really has none."], "caution": "Some of these results are doubtful; see the notes after them.", "structure": {"cell": {"a": 7.5, "b": 12.96, "c": 8.446, "beta": 107.2}, "sites": [["Tl", "2a", 0, 0, 0], ["Tl", "4g", 0, 0.3406, 0], ["Sc", "4h", 0, 0.1677, 0.5], ["U", "2d", 0, 0.5, 0.5], ["Te", "4i", 0.2166, 0, 0.7058], ["Te", "8j", 0.2464, 0.3244, 0.7119]], "relaxed_in": "r²SCAN+rVV10", "before_relaxation": {"source": "a calculated one from the Alexandria database", "space_group": "C2/m", "cell": {"a": 7.49, "b": 12.959, "c": 8.584, "beta": 106.91}, "sites": [["Tl", "2a", 0, 0, 0], ["Tl", "4g", 0, 0.3387, 0], ["Sc", "4h", 0, 0.1675, 0.5], ["U", "2d", 0, 0.5, 0.5], ["Te", "4i", 0.2207, 0, 0.7049], ["Te", "8j", 0.2433, 0.3265, 0.7087]]}}, "values": {"formation_energy_eV_per_atom": -0.989, "energy_above_hull_meV_per_atom": 10, "cohesive_energy_eV_per_atom": 4.03, "band_gap_eV": 0.58, "gap_is_direct": false, "least_direct_gap_eV": 0.6, "density_g_per_cm3": 7.23, "volume_Å3_per_atom": 32.68, "magnetic_order": "antiferromagnetic", "kind_of_order_is_decided_in_this_method": true, "net_moment_μB_per_formula_unit": 0.0, "formation_energy_with_spin_orbit_eV_per_atom": -0.943, "band_gap_with_spin_orbit_eV": 0.39, "dimensions_of_bonding": 3, "is_polar": false, "nearest_neighbours_Å": {"Sc–Te": 2.95, "U–Te": 3.12, "Tl–Te": 3.35}, "neighbours": {"Tl1": "6 Te (2 at 3.35 and 4 at 3.46 Å) [TlTe₆ octahedron, angles 76 to 104°]", "Tl2": "6 Te (2 at 3.37, 2 at 3.44 and 2 at 3.47 Å) [TlTe₆ octahedron, angles 76 to 106°]", "Sc": "6 Te (2 at 2.95, 2 at 2.96 and 2 at 2.97 Å) [ScTe₆ octahedron, angles 85 to 93°]", "U": "6 Te (2 at 3.12 and 4 at 3.14 Å) [UTe₆ octahedron, angles 86 to 94°]", "Te1": "2 Sc at 2.95 Å, 1 U at 3.12 Å and 3 Tl (1 at 3.35 and 2 at 3.44 Å)", "Te2": "2 Sc at 2.96 and 2.97 Å, 1 U at 3.14 Å and 3 Tl (1 at 3.37, 1 at 3.46 and 1 at 3.47 Å)"}, "lowest_mixture_of_other_formulas": [{"formula": "TlScTe2", "space_group": "R-3m", "share_of_atoms": 0.667, "formation_energy_eV_per_atom": -1.079, "structure_is_from": "the Materials Project"}, {"formula": "TlUTe2", "space_group": "R-3m", "share_of_atoms": 0.333, "formation_energy_eV_per_atom": -0.839, "structure_is_from": "OQMD"}], "energy_above_that_mixture_meV_per_atom": 10}, "notes_on_the_results": {"notes": ["Through its 6 Te, each Tl shares edges with 6 Tl, 4 Sc and 2 U, and corners with 4 Sc and 2 U. Through its 6 Te, Sc shares edges with 6 Tl, 3 Sc and 3 U, and corners with 6 Tl. Through its 6 Te, U shares edges with 6 Tl and 6 Sc, and corners with 6 Tl.", "Spin–orbit coupling changes the gap by at most a third, and on average narrows the direct gaps by under a third of the least one, so the bands are taken not to be inverted by it. Its band edges weren't searched for again with spin–orbit coupling, so its gap with that may be too wide."]}, "run_times": {"relaxation_and_ground_state": ["The learned potential PET-OMat, first guess at the structure, which DFT may not use (12 atoms): 10 s on 4 vCPUs (AMD EPYC).", "r²SCAN+rVV10 single point, 4 runs (12 atoms, spin-polarised): from 36 s (32 k-points, light settings) to 2.1 min (3×3×3 k-mesh) on 4 vCPUs (Intel Xeon), summing to 4.3 min.", "r²SCAN+rVV10 single point, 6 runs (spin-polarised): from 21 s (12 atoms, 42 k-points, light settings) to 6.0 min (12 atoms, 128 k-points) on 16 vCPUs (Intel Xeon), summing to 10 min.", "r²SCAN+rVV10 single point (24 atoms, 60 k-points, spin-polarised): 19 min on 32 vCPUs (Intel Xeon).", "r²SCAN+rVV10 relaxation, 4 runs (spin-polarised): from 4.5 min (12 atoms, 48 k-points, 8 steps) to 22 min (24 atoms, 48 k-points, 5 steps) on 16 vCPUs, summing to 40 min.", "r²SCAN+rVV10 relaxation (24 atoms, 60 k-points, spin-polarised, 5 steps): 53 min on 32 vCPUs (Intel Xeon).", "r²SCAN+rVV10 single point (12 atoms, 32 k-points, light settings): 12 s on 4 vCPUs (Intel Xeon).", "r²SCAN+rVV10 single point, 2 runs (24 atoms, 18 k-points, spin-polarised, light settings): 23 to 46 s each on 16 vCPUs.", "r²SCAN+rVV10 single point with band energies, 3 runs (24 atoms, spin-polarised): from 78 s (18 k-points, bands at 12 k-points) to 7.4 min (48 k-points, bands at 114 k-points) on 16 vCPUs (Intel Xeon), summing to 11 min.", "r²SCAN+rVV10+SOC single point with band energies (24 atoms, 18 k-points, bands at 12 k-points): 6.8 min on 16 vCPUs (Intel Xeon).", "Together these used 57 vCPU-hours."]}}